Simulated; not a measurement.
{"formula": "ScHfCu2Sn2", "space_group": "P3m1", "property": "relaxed structure and formation energy", "method": {"name": "r²SCAN", "program": "dft", "known_error": "On alloys and other crystals with few anions or none in our tests, it missed measured formation enthalpies by 0.05 eV per atom and volumes by 1.5% on average. Its competing phases and elements may have used any of our builds. Put on one zero, their energies agreed within 0.13 meV per atom in nine of ten, but about one magnetic run in fifty ended in another state."}, "notes": ["A learned potential took the relaxation's first steps, and DFT finished it. No distortion of lower symmetry was looked for, except any that an order of spins or orbitals brings, so the crystal may be unstable against one.", "The values with spin–orbit coupling rest on a further run, with no atom moved. All the others leave it out.", "The hull is built from a list of measured and predicted phases of these elements, in the same method. Most of those were relaxed by a learned potential and then loosely by DFT, which in a few left the potential's cell as it was.", "In our tests the cohesive energies of 22 transition metals missed by 0.4 eV per atom on average, and a compound carries its elements' errors in proportion.", "The states at the Fermi level are averaged over about 0.1 eV.", "A label such as Cu1 counts that element's sites, in the structure's order.", "The formation energy is relative to hcp Sc (ferromagnetic in r²SCAN, unlike the real metal; the moments lower that metal by about 40 meV per Sc atom), hcp Hf, fcc Cu and grey Sn.", "Our list of phases has no other structure of this formula, so none was compared.", "r²SCAN puts grey tin, the reference for Sn, about 0.1 eV per atom too far below white tin, the metal (against the real difference in Mehl et al., arXiv:2010.07168). So a metal's formation energy can be about 0.1 eV too high for each Sn atom, as our fit to measured intermetallics also finds, with a wide scatter. That changes its energy above the hull only where elemental Sn is a competing phase."], "values": {"formation_energy_eV_per_atom": -0.436, "energy_above_hull_meV_per_atom": 14, "cohesive_energy_eV_per_atom": 4.55, "band_gap_eV": 0.0, "states_at_fermi_level_per_eV_per_atom": 0.37, "unenhanced_sommerfeld_coefficient_mJ_per_K2_per_mol_of_atoms": 0.88, "density_g_per_cm3": 8.7, "volume_Å3_per_atom": 18.71, "magnetic_order": "none", "formation_energy_with_spin_orbit_eV_per_atom": -0.434, "band_gap_with_spin_orbit_eV": 0.0, "states_at_fermi_level_with_spin_orbit_per_eV_per_atom": 0.38, "dimensions_of_bonding": 3, "is_polar": true, "nearest_neighbours_Å": {"Cu–Sn": 2.6, "Hf–Cu": 2.77, "Sc–Cu": 2.8}, "neighbours": {"Sc": "6 Cu (3 at 2.80 and 3 at 3.40 Å), 6 Sn (3 at 3.00 and 3 at 3.07 Å) and 2 Hf at 3.33 and 3.34 Å", "Hf": "6 Cu (3 at 2.77 and 3 at 3.34 Å), 6 Sn (3 at 3.02 and 3 at 3.09 Å) and 2 Sc at 3.33 and 3.34 Å", "Cu1": "4 Sn (3 at 2.60 and 1 at 2.76 Å), 3 Sc at 2.80 Å and 3 Hf at 3.34 Å", "Cu2": "4 Sn (3 at 2.63 and 1 at 2.70 Å), 3 Hf at 2.77 Å and 3 Sc at 3.40 Å", "Sn1": "4 Cu (3 at 2.63 and 1 at 2.76 Å), 3 Sc at 3.00 Å and 3 Hf at 3.09 Å", "Sn2": "4 Cu (3 at 2.60 and 1 at 2.70 Å), 3 Hf at 3.02 Å and 3 Sc at 3.07 Å"}, "lowest_mixture_of_other_formulas": [{"formula": "HfCuSn", "space_group": "P6_3mc", "share_of_atoms": 0.5, "formation_energy_eV_per_atom": -0.292, "structure_is_from": "the Materials Project"}, {"formula": "ScCuSn", "space_group": "F-43m", "share_of_atoms": 0.5, "formation_energy_eV_per_atom": -0.607, "structure_is_by_analogy": true}], "energy_above_that_mixture_meV_per_atom": 14}, "structure": {"cell": {"a": 4.41, "c": 6.665}, "sites": [["Sc", "1a", 0, 0, 0], ["Hf", "1a", 0, 0, 0.4994], ["Cu", "1b", "1/3", "2/3", 0.1754], ["Cu", "1c", "2/3", "1/3", 0.6624], ["Sn", "1b", "1/3", "2/3", 0.7617], ["Sn", "1c", "2/3", "1/3", 0.2569]], "relaxed_in": "r²SCAN", "before_relaxation": {"source": "a calculated one from the Open Quantum Materials Database", "space_group": "P3m1", "cell": {"a": 4.45, "c": 6.578}, "sites": [["Sc", "1a", 0, 0, 0], ["Hf", "1a", 0, 0, 0.5001], ["Cu", "1b", "1/3", "2/3", 0.1892], ["Cu", "1c", "2/3", "1/3", 0.6758], ["Sn", "1b", "1/3", "2/3", 0.7641], ["Sn", "1c", "2/3", "1/3", 0.2584]]}}, "notes_on_the_results": {"notes": ["No lower state came from starting with parallel or opposed spins."]}, "run_times": {"relaxation_and_ground_state": ["The learned potential PET-MAD, first guess at the structure, which DFT may not use (6 atoms): 15 s on 4 vCPUs (AMD EPYC).", "r²SCAN single point, 8 runs: from 11 s (6 atoms, 384 k-points, light settings) to 31 s (12 atoms, 192 k-points, spin-polarised, light settings) on 4 vCPUs (AMD EPYC), summing to 2.4 min.", "r²SCAN single point, 2 runs (12 atoms, spin-polarised, light settings): 31 s (256 k-points) and 33 s (192 k-points) on 16 vCPUs (AMD EPYC).", "r²SCAN relaxation (6 atoms, 450 k-points, 5 steps): 32 s on 4 vCPUs (AMD EPYC).", "r²SCAN single point with band energies (6 atoms, 450 k-points, bands at 254 k-points): 31 s on 4 vCPUs (AMD EPYC).", "r²SCAN single point with density of states (6 atoms, 240 k-points, 1,920-point k-mesh for the density of states): 18 s on 4 vCPUs (AMD EPYC).", "r²SCAN+SOC single point with density of states (6 atoms, 240 k-points, 1,920-point k-mesh for the density of states): 21 s on 16 vCPUs (AMD EPYC).", "Together these used 38 vCPU-minutes."]}}